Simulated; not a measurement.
{"formula": "Nb4Co4Si7", "space_group": "I4/mmm", "property": "surface energy and work function", "of": {"face": "(1 1 0)", "terminations": ["half a plane of Si, with Si at 0.12 Å beneath it as cut", "half a plane of Si, with 2 Si at 0.94 Å and Nb at 1.21 Å beneath it as cut"]}, "method": {"name": "r²SCAN on a slab", "program": "dft", "known_error": "In our r²SCAN tests, work functions were 0.2 eV too low on average and up to 0.7 (37 faces of 16 crystals), and five elements' mean surface energies within 21% of measurement; compounds' are untested."}, "notes": ["The slab has no spin, so any moment that Co would take up at the face is left out.", "The surface stress is rough: in our test on one face of a metal, it went from 0.8 to 1.9 N/m with the mesh and the thickness.", "The cut leaves half of one plane on each side, and a face that ends in a whole plane can have very different values.", "The cut breaks 18.3 Co–Si (2.32 to 2.33 Å), 18.3 Nb–Co (2.99 Å), 13.7 Nb–Si (2.62 to 2.81 Å) and 2.3 Si–Si (2.36 Å) bonds per nm², for the two new faces together.", "The slab's two sides differ, so its energy and stress are their means, and any pair of numbers is in the order of the terminations.", "The slab is bare and stoichiometric. A learned potential (PET-OMat) chose its cut and starting positions, from which r²SCAN relaxed it, with its middle held. A reconstruction may have been missed, and no other thickness was tried."], "structure": {"cell": {"a": 12.49, "c": 4.948}, "sites": [["Nb", "8h", 0.3659, 0.3659, 0], ["Nb", "8i", 0.1916, 0, 0], ["Co", "16k", 0.1487, 0.6487, 0.25], ["Si", "4e", 0, 0, 0.2508], ["Si", "8h", 0.2092, 0.2092, 0], ["Si", "8i", 0.4054, 0, 0], ["Si", "8j", 0.2007, 0.5, 0]], "relaxed_in": "r²SCAN", "starting_structure": "a calculated one from the Materials Project", "slab": {"atoms": 60, "thickness_A": 17.7, "surface_cell": {"a": 4.95, "b": 9.17, "gamma": 74.3}}}, "values": {"mean_surface_energy_J_per_m2": 2.41, "work_function_eV": [4.92, 4.96], "mean_tensile_surface_stress_averaged_over_directions_N_per_m": 2.0, "outer_atoms_move_out_from_slab_middle_A": [{"Si": -0.01}, {"Si": -0.03}]}, "ground_state": {"method": "r²SCAN", "program": "dft", "energy_above_hull_meV_per_atom": 0, "magnetic_order": "none"}, "notes_on_the_results": {"notes": ["Another cut of this face gives 2.44 J/m², as the mean of its two sides."]}, "run_times": {"this_property": ["The learned potential PET-OMat, first guess at the structure, which DFT may not use (30 atoms): 14 s on 4 vCPUs (AMD EPYC).", "The learned potential PET-OMat, screening and relaxations of candidate slabs, 4 runs: from 53 s (at most 112 atoms, 1 face) to 3.1 min (at most 200 atoms, 6 faces) on 16 vCPUs (AMD EPYC), summing to 7.2 min.", "r²SCAN relaxation in a fixed cell, 5 runs (cell with vacuum): from 73 s (60 atoms, 24 k-points, 6 steps) to 5.5 min (60 atoms, 32 k-points, 5 steps) on 16 vCPUs, summing to 16 min.", "r²SCAN single point, 4 runs: from 2.7 min (60 atoms, 55 k-points, cell with vacuum) to 8.0 min (30 atoms, 528 k-points) on 4 vCPUs (Intel Xeon), summing to 19 min.", "r²SCAN single point, 4 runs (cell with vacuum): from 96 s (90 atoms, 36 k-points) to 4.6 min (60 atoms, 66 k-points) on 16 vCPUs, summing to 14 min.", "Together these used 11 vCPU-hours.", "These runs were for 5 cuts of its faces together."]}}